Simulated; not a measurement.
{"formula": "Ag3Sc3ZrTe8", "space_group": "R-3m", "property": "electric field gradients and quadrupole couplings", "method": {"name": "r²SCAN+rVV10", "program": "dft", "known_error": "In our tests on 74 crystals, 83 quadrupole couplings of various elements lay typically 10% from the measured ones, and within 25% four times in five, though small ones can be far off."}, "notes": ["The gradients are for atoms at rest. Vzz is the tensor's principal value of largest size. A coupling is the size of eQVzz/h, for the isotope's tabulated quadrupole moment Q (Stone, IAEA, INDC(NDS)-0833, 2021). A site's number counts its element's sites in the structure's order.", "Spin–orbit coupling is left out, which can move the gradients at and beside Te. In our tests it moved some heavy elements' by next to nothing, and Bi's in Bi₂Se₃ by over half.", "The remaining notes are on the crystal's structure and ground state.", "r²SCAN+rVV10 puts Cu's and Ag's filled d levels too high, so such a compound's gap is typically 0.6 to 1.1 eV too narrow, and can close.", "With spin–orbit coupling a gap in r²SCAN+rVV10 is usually too narrow, so it needn't be nearer the real one than the gap without."], "caution": "Some of these results are doubtful; see the notes after them.", "values": {"sites": {"Ag": {"Vzz_1e21_V_per_m2": 0.56, "asymmetry": 0.95}, "Sc": {"Vzz_1e21_V_per_m2": -0.68, "asymmetry": 0.03, "Vzz_axis": "at 47° to its shortest bond (to Te)", "isotope": "45Sc", "quadrupole_coupling_size_MHz": 3.6, "highest_NQR_line_MHz": 0.772}, "Zr": {"Vzz_1e21_V_per_m2": -1.69, "asymmetry": 0.0, "isotope": "91Zr", "quadrupole_coupling_size_MHz": 7.19, "highest_NQR_line_MHz": 2.16}, "Te1": {"Vzz_1e21_V_per_m2": 2.03, "asymmetry": 0.0}, "Te2": {"Vzz_1e21_V_per_m2": -5.33, "asymmetry": 0.39}}}, "structure": {"cell": {"a": 8.294, "c": 21.056}, "sites": [["Ag", "9d", 0.5, 0, 0.5], ["Sc", "9e", 0.5, 0, 0], ["Zr", "3a", 0, 0, 0], ["Te", "6c", 0, 0, 0.2524], ["Te", "18h", 0.1662, 0.8338, 0.5863]], "relaxed_in": "r²SCAN+rVV10", "starting_structure": "a calculated one from the Alexandria database"}, "ground_state": {"method": "r²SCAN+rVV10", "program": "dft", "energy_above_hull_meV_per_atom": 64, "magnetic_order": "none"}, "notes_on_the_results": {"notes": ["Among the atoms of Sc, Vzz lies along 3 different directions.", "Where the asymmetry is near 1, Vzz's sign and axis say little.", "The remaining notes are on the crystal's structure and ground state.", "Spin–orbit coupling takes the ground state's density of states at the Fermi level from 0.00 to 0.02 per eV per atom."]}, "run_times": {"this_property": ["r²SCAN+rVV10 single point with electric field gradients (15 atoms, 98 k-points): 33 s on 4 vCPUs (Intel Xeon)."]}}